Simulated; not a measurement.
{"formula": "Sc2HfCu", "space_group": "P4/mmm", "property": "electric field gradients and quadrupole couplings", "method": {"name": "r²SCAN", "program": "dft", "known_error": "In our tests on 74 crystals, 83 quadrupole couplings of various elements lay typically 10% from the measured ones, and within 25% four times in five, though small ones can be far off."}, "notes": ["The gradients are for atoms at rest. Vzz is the tensor's principal value of largest size. A coupling is the size of eQVzz/h, for the isotope's tabulated quadrupole moment Q (Stone, IAEA, INDC(NDS)-0833, 2021).", "Spin–orbit coupling is left out, which can move the gradients at and beside Hf. In our tests it moved some heavy elements' by next to nothing, and Bi's in Bi₂Se₃ by over half."], "caution": "Some of these results are doubtful; see the notes after them.", "structure": {"cell": {"a": 3.168, "c": 8.002}, "sites": [["Sc", "2g", 0, 0, 0.2874], ["Hf", "1c", 0.5, 0.5, 0], ["Cu", "1d", 0.5, 0.5, 0.5]], "relaxed_in": "r²SCAN", "starting_structure": "a calculated one from the Alexandria database"}, "values": {"sites": {"Sc": {"Vzz_1e21_V_per_m2": -1.26, "asymmetry": 0.0, "isotope": "45Sc", "quadrupole_coupling_size_MHz": 6.72, "highest_NQR_line_MHz": 1.44}, "Hf": {"Vzz_1e21_V_per_m2": 0.68, "asymmetry": 0.0, "isotope": "177Hf", "quadrupole_coupling_size_MHz": 55.4, "highest_NQR_line_MHz": 11.9}, "Cu": {"Vzz_1e21_V_per_m2": -1.58, "asymmetry": 0.0, "Vzz_axis": "along c", "isotope": "63Cu", "quadrupole_coupling_size_MHz": 8.38, "highest_NQR_line_MHz": 4.19}}}, "ground_state": {"method": "r²SCAN", "program": "dft", "energy_above_hull_meV_per_atom": 75, "magnetic_order": "none"}, "notes_on_the_results": {"notes": ["By Löwdin's projections, Cu's d orbitals hold 9.70 electrons, and dxy + dx²−y² − (dxz + dyz)/2 − dz² is −0.01, with z along the axis of Vzz. These counts move charge from anions to cations, so they compare only between sites with like neighbours, and to about 0.03 electron. A positive imbalance makes Vzz more positive, but uneven p orbitals, which aren't counted, often outweigh it.", "At Sc and Hf, a coarser mesh of k-points may change the gradient by up to a quarter, or by 0.04 × 10²¹ V/m² where it is small."]}, "run_times": {"this_property": ["r²SCAN single point with electric field gradients (4 atoms, 12,500 k-points): 34 s on 16 vCPUs (Intel Xeon).", "r²SCAN single point with electric field gradients (4 atoms, 4,732 k-points): 65 s on 4 vCPUs (Intel Xeon).", "r²SCAN single point (4 atoms, 2,700 k-points): 45 s on 4 vCPUs (Intel Xeon).", "Together these used 16 vCPU-minutes."]}}